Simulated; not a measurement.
{"formula": "Ba3HfF10", "space_group": "Cmcm", "property": "point defect", "of": {"defect": "Ta on Hf's site"}, "method": {"name": "r²SCAN supercell at one k-point, searched from several starting structures in PBEsol, relaxed in VASP, given its energies by single points in our DFT code, corrected for its size, and set against HSE06's band edges", "program": "VASP 6.6.1 for the supercells' structures, with our DFT code for their energies, our DFT code for the band edges and the permittivity, our DFT code for the search for higher spins, and pydefect 0.10.1 for the correction", "known_error": "Twenty donors' levels were 0.15 eV from measured ones on average, but the seven deeper than 0.1 eV were 0.4 off and the worst 1.4; formation energies were 0.5 eV off for Schottky and Frenkel pairs, nearly all in halides, and a like calculation of neutral oxygen vacancies was 0.8 eV off. All those tests but the oxygen vacancies' had VASP's energies for the supercells, and not our DFT code's. For those energies the cells weren't relaxed again in our DFT code, which would usually change the energies only slightly. A capture's relaxation and emission peak are more sensitive to that."}, "notes": ["Charges from +1 to −1 were calculated, in a supercell of 56 atoms whose images lie 10.6 Å apart. There, at one mean-value k-point, away from Γ, VASP relaxed eleven defect structures with PBEsol, and then, with r²SCAN, the best at each charge that the defect held. A relaxation stops, often at its first step in the second functional, once it is predicted to gain under 4 meV more in the first or 8 meV in the second, and that gain is counted. One that runs out of steps may have up to 50 meV left. The size correction (after Kumagai and Oba) uses a static permittivity of 8.1 to 13.9 by axis.", "Where Ta has a partly filled d or f shell, its levels are less sure, since r²SCAN misplaces such a shell.", "Spin–orbit coupling is left out, though it is strong in the 5d shell of Ta, so any level or spin that involves that shell is less sure.", "The remaining notes are on the crystal's structure and ground state.", "The gap of a halide in r²SCAN is typically 25 to 35% too narrow, by our tests."], "caution": "Some of these results are doubtful; see the notes after them.", "structure": {"cell": {"a": 10.964, "b": 13.302, "c": 6.084}, "sites": [["Ba", "4c", 0, 0.1117, 0.25], ["Ba", "8g", 0.2133, 0.3884, 0.25], ["Hf", "4c", 0, 0.68, 0.25], ["F", "8e", 0.1387, 0, 0], ["F", "8f", 0, 0.3976, 0.0394], ["F", "8g", 0.1621, 0.5961, 0.25], ["F", "16h", 0.1165, 0.2315, 0.5412]], "relaxed_in": "r²SCAN", "starting_structure": "a guess, made by putting other elements into another crystal's structure, and relaxing or resizing it with learned potentials"}, "values": {"host_band_gap_eV": 8.95, "stable_charges": [1, 0, -1], "transition_levels": [{"charges": "+1/0", "above_valence_band_eV": 6.1, "below_conduction_band_eV": 2.85}, {"charges": "0/-1", "above_valence_band_eV": 8.46, "below_conduction_band_eV": 0.5}], "formation_energy_with_fermi_level_at_valence_band_top_eV": {"+1": -6.06, "0": 0.04, "-1": 8.5}, "formation_energy_with_fermi_level_in_mid_gap_eV": -1.58, "growth_for_these_energies": {"favours_the_defect": "most", "chemical_potentials_from_elements_at_0_K_eV": {"Ta": 0.0, "Hf": -3.76}, "in_equilibrium_with": ["elemental Ta", "solid BaF₂ from the Materials Project", "solid Ba₂HfF₈ (structure by analogy)", "solid BaTaF₇ from the Materials Project"]}, "unpaired_electrons": {"+1": 0, "0": 1, "-1": null}, "capture_of_a_carrier": {"charge_before": 0, "captures": "hole", "zero_phonon_line_eV": 6.1, "relaxation_energy_eV": 1.4, "mean_phonon_energy_meV": 56, "huang_rhys_factor": 25.2, "classical_barrier_to_nonradiative_capture_eV": 3.94, "emission_peak_if_radiative_eV": 4.7, "emission_width_at_300_K_eV": 0.74}}, "ground_state": {"method": "r²SCAN", "program": "our DFT code", "energy_above_hull_meV_per_atom": 4, "magnetic_order": "none"}, "notes_on_the_results": {"notes": ["Aligned by the mean electrostatic potential, HSE06's valence-band top lies 1.06 eV below r²SCAN's, and its conduction-band bottom 0.57 eV above r²SCAN's, whose gap is 7.33 eV with the supercell's settings. These values leave out spin–orbit coupling, which hardly changes the ground state's gap. Unless it is said below, a deep level stays put while those edges move, so its depth changes by that edge's shift.", "The formation energies and levels are from single points in our DFT code with r²SCAN, at the same k-point, on the structures that VASP relaxed: the perfect cell's and the defect's at charges of +1, 0 and −1. The elements' energies are our DFT code's too, as the chemical potentials are. The structures, the spins, the orbitals that decide which states count and the relaxation that follows a capture are VASP's. So are r²SCAN's own gap and band edges above, and the energy by which the perfect crystal traps a carrier, which therefore compares only roughly with the energies here.", "At a charge of +1, it has 8 F at 1.97 to 2.05 Å, where Hf had 8 F at 2.04 to 2.15 Å. At a charge of 0, with one unpaired electron and 93% of the atoms' spin on one Ta, it has 8 F at 2.02 to 2.13 Å, where Hf had 8 F at 2.04 to 2.15 Å. At a charge of −1, it has 8 F at 2.06 to 2.20 Å, where Hf had 8 F at 2.04 to 2.15 Å.", "These energies put the crystal 4 meV per atom above its competing phases of other formulas, which is within the functional's error, so it is taken as level with them, which narrows the chemical potentials' range or fixes them.", "Where a closed shell's last filled and first empty orbitals lay close in energy and were at least partly localised, our DFT code relaxed it in r²SCAN both without spin and as a triplet. For the charge of −1, where they lay 0.77 eV apart, the triplet lies 0.08 eV higher than the closed shell. So the spin at −1 is unsure in r²SCAN. No state with opposed spins and no net moment was sought.", "At a charge of 0 the defect can capture a hole from the valence-band top, which frees 6.10 eV. The atoms then move, by 2.6 amu^½ Å in mass-weighted distance, and give 1.40 eV to phonons, so the emission peaks at 4.70 eV. Of that relaxation, 0.63 eV is the correction for the cell's size, mostly for the ions' polarisation beyond it. The motion and its forces are only those within the cell. By the forces that set off that motion, the phonons' mean energy is 56 meV, and so the Huang–Rhys factor is 25. That makes the band 0.66 eV wide at half its height in the cold, and 0.74 eV at 300 K. The two states' parabolas cross 3.9 eV up, which is the classical barrier to capture without light. Any error in HSE06's gap passes into these energies. Stiff modes rule the phonons' mean energy, so the Huang–Rhys factor is a lower bound. This isn't the light of a transition within Ta's own d or f shells, which wasn't calculated. The hole is taken from its band's edge, though by this method it first traps itself in this crystal, by 1.91 eV, which would lower the zero-phonon line by as much. In our tests in GaN, this method's emission peaks were 0.15 to 0.9 eV too low.", "F₂ is taken as no richer than at 1000 K and 1 bar, and all else is at 0 K. With the Fermi level less than 6.06 eV above the valence-band top, or less than 0.46 eV below the conduction-band bottom, its energy is below zero, so it would form until it had pushed the Fermi level back.", "The level (0/−1) lies inside r²SCAN's own conduction band, and would leave the gap if it moved with that edge to HSE06's. By this method, the last electron at a charge of −1 is bound hardly more deeply, if at all, than one that traps itself in the perfect crystal, which gains 1.39 eV with its self-interaction avoided. So it may belong or pass to the host, and that charge may not be stable. Each charge's spin was chosen at a k-point that splits degenerate levels, and in PBEsol unless another came close there or a triplet was run as above, so a higher one may be the true one. Only the nearest neighbours are listed, so longer bonds may be left out. HSE06 often makes so wide a gap too narrow, by a few tenths of an eV or, in the widest, by over 2 eV, so levels may lie further from one edge or both than is given, and one just inside the true gap may be missed. The edges' error also passes into the formation energies of charged states, and of those with a shallow or localised carrier."]}, "run_times": {"this_property": ["Our DFT code, r²SCAN single point (28 atoms, 24 k-points): 13 s on 4 vCPUs (AMD EPYC).", "Our DFT code, HSE06 single point with band energies (28 atoms, 3×3×3 k-mesh, bands at 1 k-point): 2.8 min on 16 vCPUs (AMD EPYC).", "Our DFT code, r²SCAN single point with band energies (28 atoms, 54 k-points, bands at 4 k-points): 26 s on 4 vCPUs (AMD EPYC).", "Our DFT code, r²SCAN DFPT Γ-point phonons, permittivity and Born charges with their ground state (28 atoms, 24 k-points, further k-points of its own for the field's response): 64 s on 16 vCPUs (AMD EPYC).", "pydefect, finite-size charge corrections, 13 runs: 2 to 3 s each on 4 vCPUs, summing to 28 s.", "Our DFT code, r²SCAN relaxation of a supercell's atoms, to compare its spins, 2 runs (56 atoms, 1 k-point): 1.7 min (3 steps) and 12 min (spin-polarised, 5 steps) on 4 vCPUs (Intel Xeon).", "Our DFT code, r²SCAN single point, 4 runs (56 atoms, 1 k-point): from 15 s to 84 s (charged cell) on 4 vCPUs (Intel Xeon), summing to 3.5 min.", "Its runs, timed or not, include those on the perfect crystal, and any on an element, but not those behind its hull of competing phases."]}}